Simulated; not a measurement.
{"formula": "KSr2LaSe4", "space_group": "P2/m", "property": "relaxed structure and formation energy", "method": {"name": "r²SCAN+rVV10", "program": "dft"}, "notes": ["A learned potential took the relaxation's first steps, and DFT finished it. No distortion of lower symmetry was looked for, except any that an order of spins or orbitals brings, so the crystal may be unstable against one.", "The hull is built from a list of measured and predicted phases of these elements, in the same method. Most of those were relaxed by a learned potential and then loosely by DFT, which in a few left the potential's cell as it was.", "A label such as Sr1 counts that element's sites, in the structure's order.", "Our list of phases has no other structure of this formula, so none was compared.", "The gap in r²SCAN+rVV10 is typically 20 to 30% too narrow, by our tests."], "values": {"formation_energy_eV_per_atom": -2.192, "energy_above_hull_meV_per_atom": 50, "cohesive_energy_eV_per_atom": 4.67, "band_gap_eV": 1.77, "gap_is_direct": true, "least_direct_gap_eV": 1.77, "density_g_per_cm3": 4.54, "volume_Å3_per_atom": 30.57, "magnetic_order": "none", "dimensions_of_bonding": 3, "is_polar": false, "nearest_neighbours_Å": {"La–Se": 3.01, "Sr–Se": 3.06, "K–Se": 3.15}, "neighbours": {"K": "6 Se (2 at 3.15 and 4 at 3.21 Å) [KSe₆ octahedron, angles 87 to 93°]", "Sr1": "6 Se (2 at 3.19 and 4 at 3.20 Å) [SrSe₆ octahedron]", "Sr2": "6 Se (2 at 3.06 and 4 at 3.07 Å) [SrSe₆ octahedron]", "La": "6 Se (2 at 3.01 and 4 at 3.09 Å) [LaSe₆ octahedron]", "Se1": "3 Sr (1 at 3.06 and 2 at 3.20 Å), 2 La at 3.09 Å and 1 K at 3.15 Å", "Se2": "1 La at 3.01 Å, 3 Sr (2 at 3.07 and 1 at 3.19 Å) and 2 K at 3.21 Å"}, "lowest_mixture_of_other_formulas": [{"formula": "SrSe", "space_group": "Fm-3m", "share_of_atoms": 0.5, "formation_energy_eV_per_atom": -2.388, "structure_is_from": "the Materials Project"}, {"formula": "KLaSe2", "space_group": "R-3m", "share_of_atoms": 0.5, "formation_energy_eV_per_atom": -2.097, "structure_is_by_analogy": true}], "energy_above_that_mixture_meV_per_atom": 50}, "structure": {"cell": {"a": 7.594, "b": 4.429, "c": 7.675, "beta": 108.68}, "sites": [["K", "1a", 0, 0, 0], ["Sr", "1e", 0.5, 0.5, 0], ["Sr", "1g", 0.5, 0, 0.5], ["La", "1f", 0, 0.5, 0.5], ["Se", "2m", 0.2449, 0, 0.7378], ["Se", "2n", 0.2539, 0.5, 0.2684]], "relaxed_in": "r²SCAN+rVV10", "before_relaxation": {"source": "a calculated one from the Alexandria database", "space_group": "P2/m", "cell": {"a": 7.655, "b": 4.469, "c": 7.755, "beta": 108.58}, "sites": [["K", "1a", 0, 0, 0], ["Sr", "1e", 0.5, 0.5, 0], ["Sr", "1g", 0.5, 0, 0.5], ["La", "1f", 0, 0.5, 0.5], ["Se", "2m", 0.244, 0, 0.7362], ["Se", "2n", 0.2538, 0.5, 0.2705]]}}, "notes_on_the_results": {"notes": ["Through its 6 Se, Sr1 shares edges with 6 Sr and 2 La, and corners with 6 La. Through its 6 Se, Sr2 shares edges with 6 Sr and 4 La. Through its 6 Se, La shares edges with 6 Sr and 2 La, and corners with 6 Sr. That count leaves out K.", "The formation energy is relative to bcc K, fcc Sr (ferromagnetic in r²SCAN+rVV10, unlike the real metal; the moments lower that metal by about 8 meV per Sr atom), double hcp La and trigonal Se.", "No moments survive from a start with parallel spins.", "The band gap is direct, at Γ."], "on_the_method": {"known_error": "On compounds with a large volume per atom in our tests, it missed measured formation enthalpies by 0.06 eV per atom and volumes by 1.7% on average. Its competing phases and elements may have used any of our builds. Put on one zero, their energies agreed within 0.13 meV per atom in nine of ten, but about one magnetic run in fifty ended in another state."}}, "run_times": {"relaxation_and_ground_state": ["The learned potential PET-MAD, first guess at the structure, which DFT may not use (8 atoms): 12 s on 4 vCPUs (Intel Xeon).", "r²SCAN+rVV10 single point, 2 runs (8 atoms): 14 s (36 k-points, spin-polarised) and 19 s (144 k-points) on 4 vCPUs (Intel Xeon).", "r²SCAN+rVV10 relaxation (8 atoms, 36 k-points, 5 steps): 22 s on 4 vCPUs (Intel Xeon).", "r²SCAN+rVV10 single point with band energies (8 atoms, 36 k-points, bands at 108 k-points): 10 s on 16 vCPUs (Intel Xeon).", "r²SCAN+rVV10 single point with band energies (8 atoms, 36 k-points, bands at 22 k-points): 17 s on 4 vCPUs (Intel Xeon).", "Together these used 8.3 vCPU-minutes."]}}